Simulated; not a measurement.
{"formula": "C16H16Cl4N2O6U", "space_group": "P-1", "property": "Bader charges", "method": {"name": "r²SCAN+rVV10, with Bader's analysis of the density", "program": "our DFT code", "known_error": "In our tests on over 100 crystals, our DFT code's and VASP's mean charges of an element differed by 0.01 e in the median, and by about 0.3 e at most, in perchlorates, where our DFT code's match a calculation with all the electrons."}, "notes": ["Sites are numbered by element in the order of the structure's list, and are given only where an element's atoms differ by 0.05 e or more.", "A Bader charge is not an oxidation state: in a salt it's usually smaller, and in an alloy it also counts how the atoms share the space.", "Our own script averages the atoms' charges, and gives any maximum of the density on a bond between two like atoms of a non-metal or metalloid to those atoms.", "The values leave out spin–orbit coupling.", "The remaining notes are on the crystal's structure and ground state.", "In a crystal of molecules, the gap in r²SCAN+rVV10 was typically 35 to 45% narrower than by G₀W₀ in our tests.", "With spin–orbit coupling a gap in r²SCAN+rVV10 is usually too narrow, so it needn't be nearer the real one than the gap without."], "structure": {"cell": {"a": 7.877, "b": 8.317, "c": 9.25, "alpha": 67.62, "beta": 71.18, "gamma": 77.89}, "sites": [["N", "2i", 0.3811, 0.7844, 0.34], ["H", "2i", 0.0731, 0.5462, 0.8694], ["H", "2i", 0.1265, 0.3777, 0.4285], ["H", "2i", 0.1785, 0.8556, 0.5187], ["H", "2i", 0.1972, 0.3825, 0.6625], ["H", "2i", 0.2981, 0.8279, 0.2643], ["H", "2i", 0.3735, 0.767, 0.7074], ["H", "2i", 0.4106, 0.2854, 0.8362], ["H", "2i", 0.4534, 0.3963, 0.1318], ["U", "1a", 0, 0, 0], ["C", "2i", 0.1789, 0.4415, 0.1125], ["C", "2i", 0.268, 0.3679, 0.3636], ["C", "2i", 0.3142, 0.3992, 0.2033], ["C", "2i", 0.3168, 0.8004, 0.4879], ["C", "2i", 0.3346, 0.3333, 0.6165], ["C", "2i", 0.3947, 0.3186, 0.4616], ["C", "2i", 0.4265, 0.7497, 0.5901], ["C", "2i", 0.4492, 0.28, 0.7147], ["O", "2i", 0.0129, 0.4175, 0.2016], ["O", "2i", 0.0607, 0.2118, 0.9516], ["O", "2i", 0.224, 0.4936, 0.9626], ["Cl", "2i", 0.0226, 0.0651, 0.6883], ["Cl", "2i", 0.3463, 0.8727, 0.9688]], "relaxed_in": "r²SCAN+rVV10", "starting_structure": "a measured one from the Crystallography Open Database"}, "values": {"mean_charges_e": {"N": -1.35, "H": 0.25, "U": 2.88, "C": 0.33, "O": -1.13, "Cl": -0.68}, "charges_of_unlike_sites_e": {"H1": 0.66, "H2": 0.1, "H3": 0.18, "H4": 0.13, "H5": 0.51, "H6": 0.14, "H7": 0.18, "H8": 0.12, "C1": 1.67, "C2": -0.02, "C3": -0.01, "C4": 0.47, "C5": 0.03, "C6": 0.01, "C7": 0.02, "C8": 0.49, "O1": -1.23, "O2": -0.92, "O3": -1.23}, "mean_basin_volumes_Å3": {"N": 14.0, "H": 4.7, "U": 16.1, "C": 10.2, "O": 16.4, "Cl": 33.4}}, "ground_state": {"method": "r²SCAN+rVV10", "program": "our DFT code", "energy_above_hull_meV_per_atom": 194, "magnetic_order": "none"}, "notes_on_the_results": {"notes": ["The basins leave out 3% of the cell, where the density is under 0.001 electrons per bohr³.", "The remaining notes are on the crystal's structure and ground state.", "Its volume ends 7% smaller than in the measured structure from which it began. The calculation leaves out thermal and zero-point expansion."]}, "run_times": {"this_property": ["Our DFT code, r²SCAN+rVV10 single point with Bader charges (45 atoms, 96 k-points): 61 s on 16 vCPUs (Intel Xeon)."]}}